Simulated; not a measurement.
{"series": "The residual resistivity of aluminides with a long-range order of about 0.5", "what_changes": "the compound", "about": "These values are gathered from the members' own records, and the series may have further members that aren't given here. A pair of members is compared in the methods that have both. The methods disagree on it if two put it in opposite orders, each by more than any stated margin, and it's otherwise too close to tell if one is within that margin. Signs are counted likewise. A percentage is null where the mean size is within the margin. Agreement between methods doesn't show that they're right.", "quantities": [{"quantity": "the residual resistivity, in µΩ·cm", "methods_and_checks": ["The Kubo–Greenwood formula on plane-wave DFT in VASP, with our own extrapolation from an added scattering rate η to none, in three random supercells of about 200 sites, with their atoms at rest after relaxations by a learned potential and then PBEsol. The cells' scatter leaves a value unsure by several per cent or more, in all the methods alike, so close members' order is unsure. We didn't calculate whether a crystal would hold so much disorder. We compared about 680 of our results with about 3 defects for each 100 sites, in PBEsol, with the dilute limit by another method and program, which they needn't match exactly. In hosts with ample carriers, about 530 defects with no spin gave a median of 0.99 times that limit, with four fifths between 0.78 and 1.22 times, and all between 0.3 and 2.5. Another 70 weak scatterers, whose limit is under 5 µΩ·cm, gave 0.8 to 2.3 times, and 34 that were run with spin 0.2 to 1.9. In semimetals and other hosts with few carriers, 46 gave 0.1 to 3.3 times. That leaves out the cases that we call unresolved and ten whose guests lay in another place, and no larger amount was compared. The functionals share these errors, so their spread is no bound on them. This method narrowly passed its lab check on crystals. r²SCAN (or PBEsol, for three with moments) was off by a factor of 1.32 on average, where our limit for passing is 1.35, against the measured residual resistivities of 21 crystals with 2 to 26% of vacancies or solutes. It gave 0.6 to 1.3 times the measured value, but 3.5 times for one nitride whose perfect crystal is unstable. It put in the right order all ten pairs that differ only in amount, and whose measured values differ by over 20%. None had interstitials or exchanged atoms, and none was of NiAl, TiN, Ru, Mo, Rh or Ir."], "members": [{"member": "Al3Nb (D022), at 0.50", "note": "The perfect crystal should give zero, but gives 37 µΩ·cm in r²SCAN, 58 µΩ·cm in PBEsol and 57 µΩ·cm in LDA, as the fit can take low transitions between a crystal's own bands for scattering. But these cells' spectrum in PBEsol is flat on average up to 0.3 eV, and each method's value is within 10% of what its lowest 0.05 eV gives with no fit, so the fit probably doesn't err so here. The perfect crystal has few or slow carriers, which so few k-points sample poorly, so with few or weak defects the value may be off severalfold. A cell changed its shape by 6%, which a film's surroundings might not allow.", "r²SCAN": 167.0, "PBEsol": 160.0, "LDA": 159.0}, {"member": "Al3Sc (L12), at 0.49", "r²SCAN": 87.4, "PBEsol": 87.5, "LDA": 88.9}, {"member": "Al3Ti (D022), at 0.50", "note": "Its moments began parallel, and its electrons' spins never flip. Unaligned moments or spin–orbit coupling could raise the value. r²SCAN tends to overestimate metals' moments. A cell changed its shape by 5%, which a film's surroundings might not allow.", "PBEsol": 145.0, "r²SCAN": 147.0, "LDA": 145.0}, {"member": "Al3Zr (D023), at 0.49", "note": "A cell changed its shape by 5%, which a film's surroundings might not allow.", "r²SCAN": 133.0, "PBEsol": 129.0, "LDA": 128.0}, {"member": "CoAl (CsCl type), at 0.51", "note": "Its moments began parallel, and its electrons' spins never flip. Unaligned moments or spin–orbit coupling could raise the value, perhaps severalfold, as in r²SCAN one spin conducts 9 times as well as the other. r²SCAN tends to overestimate metals' moments. The methods differ by over 30%. A cell changed its shape by 4%, which a film's surroundings might not allow.", "PBEsol": 145.0, "r²SCAN": 94.4, "LDA": 152.0}, {"member": "CuAl (space group C2/m), at 0.50", "note": "A relaxation stopped early, with forces of up to 0.20 eV/Å and pressures of up to 0.3 GPa.", "r²SCAN": 41.2, "PBEsol": 38.3, "LDA": 37.8}, {"member": "CuAl2 (θ phase), at 0.51", "note": "In the relaxation up to 32% of a cell's atoms on sites moved by over 0.6 Å, so the lattice has partly rebuilt itself, and the name says only how it began. A cell changed its shape by 4%, which a film's surroundings might not allow.", "r²SCAN": 39.3, "PBEsol": 35.1, "LDA": 34.1}, {"member": "IrAl (CsCl type), at 0.51", "note": "Spin–orbit coupling, which these values lack, raised the resistivity of a lone defect of their sort by 46% in our other runs. In the relaxation up to 15% of a cell's atoms on sites moved by over 0.6 Å, so the lattice has partly rebuilt itself, and the name says only how it began. A cell changed its shape by 11%, which a film's surroundings might not allow. A relaxation stopped early, with forces of up to 0.19 eV/Å and pressures of up to 0.1 GPa.", "r²SCAN": 221.0, "PBEsol": 211.0, "LDA": 208.0}, {"member": "Mo3Al (A15), at 0.50", "r²SCAN": 109.0, "PBEsol": 106.0, "LDA": 105.0}, {"member": "Ni2Al3 (D513), at 0.50", "note": "In the relaxation up to 18% of a cell's atoms on sites moved by over 0.6 Å, so the lattice has partly rebuilt itself, and the name says only how it began. A relaxation stopped early, with forces of up to 0.09 eV/Å and pressures of up to 0.3 GPa.", "r²SCAN": 88.1, "PBEsol": 81.7, "LDA": 79.9}, {"member": "Ni3Al (L12), at 0.49", "PBEsol": 65.9, "r²SCAN": 61.1, "LDA": 65.1}, {"member": "NiAl (CsCl type), at 0.51", "note": "A cell changed its shape by 8%, which a film's surroundings might not allow. So it may no longer have the named structure.", "r²SCAN": 73.4, "PBEsol": 69.9, "LDA": 68.3}, {"member": "RhAl (CsCl type), at 0.51", "note": "In the relaxation up to 18% of a cell's atoms on sites moved by over 0.6 Å, so the lattice has partly rebuilt itself, and the name says only how it began. A cell changed its shape by 9%, which a film's surroundings might not allow. A relaxation stopped early, with forces of up to 0.08 eV/Å and pressures of up to 0.1 GPa.", "r²SCAN": 169.0, "PBEsol": 165.0, "LDA": 164.0}, {"member": "Ru2Al3 (Os2Al3 type), at 0.50", "note": "Its moments began parallel, and its electrons' spins never flip. Unaligned moments or spin–orbit coupling could raise the value. r²SCAN tends to overestimate metals' moments. A cell changed its shape by 5%, which a film's surroundings might not allow.", "PBEsol": 238.0, "r²SCAN": 254.0, "LDA": 236.0}, {"member": "RuAl (CsCl type), at 0.51", "note": "Its moments began parallel, and its electrons' spins never flip. Unaligned moments or spin–orbit coupling could raise the value. r²SCAN tends to overestimate metals' moments. ", "PBEsol": 227.0, "r²SCAN": 250.0, "LDA": 223.0}, {"member": "TiAl (L10), at 0.49", "note": "These cells have no spin, though r²SCAN gives their host or guest moments in some of our other runs. So r²SCAN's value may not be for its own lowest state.", "r²SCAN": 157.0, "PBEsol": 151.0, "LDA": 150.0}], "agreement": {"margin": 2.0, "all methods": {"on_each_member's_sign": {"agree": 16, "disagree": 0}, "on_each_pair's_order": {"agree": 113, "disagree": 3, "too_close_to_tell": 4}}, "PBEsol against r²SCAN": {"on_each_member's_sign": {"agree": 16, "disagree": 0}, "on_each_pair's_order": {"agree": 114, "disagree": 2, "too_close_to_tell": 4}, "mean_difference": -2.28, "mean_absolute_difference_as_percent_of_the_mean_size": 7.1, "mean_absolute_difference_in_changes_between_members_as_percent_of_their_mean_size": 16.3}, "LDA against r²SCAN": {"on_each_member's_sign": {"agree": 16, "disagree": 0}, "on_each_pair's_order": {"agree": 113, "disagree": 3, "too_close_to_tell": 4}, "mean_difference": -2.99, "mean_absolute_difference_as_percent_of_the_mean_size": 8.3, "mean_absolute_difference_in_changes_between_members_as_percent_of_their_mean_size": 18.9}}}]}